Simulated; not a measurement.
{"formula": "Cs2Zn3ScF12", "space_group": "R-3m", "property": "plasma frequency and Fermi velocity", "method": {"name": "r²SCAN", "program": "The DFT code and BoltzTraP2 26.3.1", "known_error": "In our tests on 28 metals, its plasma frequencies missed the measured ones by 13% in the median and were mostly too high, most of all in the magnets Fe and FeSn, at 1.7 and 2.6 times the measured."}, "notes": ["BoltzTraP2 interpolated the bands from 231 irreducible k-points. The sums over the Fermi surface are at 300 K, without spin–orbit coupling. The plasma frequency is Drude's, unscreened. All electrons are taken to have one mean free path λ, which isn't calculated. Correlations that make electrons heavier are left out."], "caution": "Some of these results are doubtful; see the notes after them.", "values": {"plasma_frequency_eV": 1.34, "rms_fermi_velocity_1e5_m_per_s": 2.37, "resistivity_times_mean_free_path_1e-16_ohm_m2": 65.6, "lowest_plasma_frequency_eV": 0.1, "highest_plasma_frequency_eV": 1.64, "resistivity_times_mean_free_path_along_best_axis_1e-16_ohm_m2": 43.8, "resistivity_times_mean_free_path_along_worst_axis_1e-16_ohm_m2": null}, "structure": {"cell": {"a": 7.285, "c": 18.686}, "sites": [["Cs", "6c", 0, 0, 0.3816], ["Zn", "9d", 0.5, 0, 0.5], ["Sc", "3a", 0, 0, 0], ["F", "18h", 0.1291, 0.8709, 0.184], ["F", "18h", 0.1332, 0.8668, 0.9405]], "relaxed_in": "r²SCAN", "starting_structure": "a calculated one from the Alexandria database"}, "ground_state": {"method": "r²SCAN", "program": "dft", "energy_above_hull_meV_per_atom": 0, "magnetic_order": "none"}, "notes_on_the_results": {"notes": ["The plasma frequency is 1.64 eV in the ab plane and 0.10 along c, with a root mean square of 1.34. On their own k-mesh, these sums have 0.20 states per eV and atom at the Fermi level.", "The resistivity times λ is 43.8 × 10⁻¹⁶ Ω m² in the ab plane and 8700 along c, with a harmonic mean of 65.6. A product of over 999 isn't given as a value, since it is only rough, and the k-mesh's noise can make it far too low.", "A plasma frequency under 0.2 eV may be mostly the k-mesh's noise.", "The remaining notes are on the crystal's structure and ground state.", "The ground state's Fermi level lies about 0.4 eV below a gap of about 5.7 eV, with 1 hole between them for every 18 atoms.", "By the formula's charges, its anions' p bands have holes, which r²SCAN tends to spread too far. A real crystal would probably trap those, on single anions or between two, and so have a gap."]}, "run_times": {"this_property": ["r²SCAN single point with band energies, 5 runs (18 atoms, 196 k-points): from 8 s (bands at 40 k-points) to 41 s (bands at 320 k-points) on 16 vCPUs, summing to 1.9 min.", "BoltzTraP2, band interpolation and Boltzmann transport, 3 runs (18 atoms, 3 bands): from 2 s (85 irreducible k-points) to 3 s (231 irreducible k-points) on 4 vCPUs (AMD EPYC), summing to 8 s.", "Together these used 30 vCPU-minutes."]}}